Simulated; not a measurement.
{"formula": "CsNaNbBr6", "space_group": "P-31c", "property": "refractive index and optical absorption", "method": {"name": "r²SCAN+rVV10 by independent particles, moved to HSE06's gap, without excitons, local fields, phonons or spin–orbit coupling", "program": "dft", "known_error": "We have no test on magnets, and in our tests on 54 other crystals with direct gaps over 1.2 eV, it missed the refractive index measured below the gap by 3% on average."}, "notes": ["The onsets share the error of HSE06's gap. In our one test on a magnet of a 4d or 5d metal HSE06's gap was about 2 eV wider than the measured one, and in 44 magnetic insulators of 3d metals it missed by 0.7 eV on average.", "The remaining notes are on the crystal's structure and ground state.", "Without a U, the gap in r²SCAN+rVV10 of a compound with moments on an open d shell can be several times too narrow.", "r²SCAN+rVV10 can choose the wrong magnetic order, or give one to a crystal that really has none."], "caution": "Some of these results are doubtful; see the notes after them.", "structure": {"cell": {"a": 7.141, "c": 15.787}, "sites": [["Cs", "2b", 0, 0, 0], ["Na", "2c", "1/3", "2/3", 0.25], ["Nb", "2d", "2/3", "1/3", 0.25], ["Br", "12i", 0.0337, 0.3796, 0.6542]], "relaxed_in": "r²SCAN+rVV10", "starting_structure": "a calculated one from the Alexandria database"}, "values": {"refractive_index_at_long_wavelengths": 1.82, "electronic_permittivity": 3.32, "refractive_index_at_589_nm": 1.82, "refractive_index_at_589_nm_by_polarisation": {"across c": 1.81, "along c": 1.85}, "birefringence_at_long_wavelengths": 0.056, "birefringence_at_589_nm": 0.086, "abbe_number": null, "onset_of_direct_absorption_at_1_per_μm_eV": 1.6, "onset_above_band_gap_eV": 0.15, "onset_of_direct_absorption_at_10_per_μm_eV": 3.63, "direct_absorption_at_589_nm_per_μm": 0, "efficiency_of_an_ideal_solar_cell_0.5_μm_thick_by_direct_absorption_percent": 8.9}, "ground_state": {"method": "r²SCAN+rVV10", "program": "dft", "energy_above_hull_meV_per_atom": 89, "magnetic_order": "ferromagnetic", "kind_of_order_is_decided_in_this_method": false}, "notes_on_the_results": {"notes": ["Every transition is moved up by 1.08 eV, which makes the least direct gap 1.45 eV, as in HSE06. That is also its band gap.", "The transition across r²SCAN+rVV10's least direct gap, at M, is forbidden or nearly so: its Kane energy 2|p|²/m is under 0.01 eV. The first transition at that point whose mean Kane energy is 1 eV or more lies 2.62 eV higher.", "The polarisations' onsets lie close together: their spread, from where one reaches 1 per μm to where all do, is 0.04 eV.", "Up to 8 eV, the mean ε₂, smoothed by 0.1 eV, has 5 peaks, of which the lowest in energy and the most prominent are 0.77 at 1.7 eV, 3.4 at 4.2 eV, 3.1 at 6.4 eV and 4.3 at 7.7 eV.", "The mean index rises by 0.1912 from 656 to 486 nm, for an Abbe number of 4.3, which doesn't count, since the crystal absorbs at or near those wavelengths.", "Sunlight (AM1.5G) offers 30.7 mA/cm² above the band gap of 1.45 eV, of which a film 500 nm thick on a mirror, with no reflection at its front, absorbs 8.6. With only the radiative loss of a perfect absorber with that gap, a film's efficiency would be 8.9%. That is as uncertain as the absorption near the edge.", "The shift exceeds the gap that it corrects, so the strength of the absorption near the edge is uncertain. Where that absorption is strong, the index is uncertain too, even at long wavelengths. In a magnet one shift for all transitions is crude, and those within an ion's own shell, which colour many such crystals, are missing. Its magnetic order, with its orbitals, has less symmetry than the given structure, and so adds to any difference between polarisations. Domains, or warmth, would average that part out.", "The order of its spins splits polarisations that the given structure makes alike, so the spread of the onsets is unsure, and the birefringence may owe something to that order.", "The remaining notes are on the crystal's structure and ground state.", "The magnetic order is undecided, since the lowest states are too close to rank with confidence.", "The gap depends on the order: in r²SCAN+rVV10 and on the same k-points, another state, with opposed spins and no net moment, has a gap that is 0.05 eV wider.", "A distortion to a lower symmetry strains the crystal by up to 0.4% and shifts atoms by up to 0.04 Å, which is averaged out in the structure that is given."]}, "run_times": {"this_property": ["HSE06 single point with band energies (18 atoms, 12 k-points, bands at 3 k-points, spin-polarised): 21 s on 32 vCPUs (AMD EPYC).", "r²SCAN+rVV10 single point with independent-particle optics (18 atoms, 75 k-points, 201 bands, k·p interpolation between the k-points, spin-polarised): 60 s on 16 vCPUs (AMD EPYC).", "r²SCAN+rVV10 single point with independent-particle optics (18 atoms, 75 k-points, 1 k-point for the optics, 35 empty bands, spin-polarised): 1.9 min on 16 vCPUs (Intel Xeon).", "Together these used 57 vCPU-minutes."]}}